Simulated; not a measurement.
{"formula": "CuZnF4", "space_group": "C2/c", "property": "band gap and magnetic moments under pressure", "method": {"name": "r²SCAN, from cells of slightly less and more volume with the shape and atoms relaxed, at 0 K", "program": "dft", "known_error": "In our tests of r²SCAN on nine mostly stiff crystals without moments, the gap's dE/d ln V was on average 1.0 eV from the measured one and its dE/dP 7 meV per GPa, though a soft crystal's error per GPa can be many times that, and those tests say nothing of a magnet's slopes."}, "notes": ["The remaining notes are on the crystal's structure and ground state.", "r²SCAN can choose the wrong magnetic order, or give one to a crystal that really has none."], "caution": "The crystal's structure or ground state is in some doubt; see the notes after the results.", "structure": {"cell": {"a": 10.888, "b": 5.546, "c": 4.901, "beta": 112.82}, "sites": [["Cu", "4c", 0.25, 0.25, 0], ["Zn", "4e", 0, 0.1966, 0.25], ["F", "8f", 0.108, 0.1059, 0.6784], ["F", "8f", 0.1349, 0.3818, 0.1707]], "relaxed_in": "r²SCAN", "starting_structure": "a calculated one from the Alexandria database"}, "values": {"gap_slope_with_pressure_meV_per_GPa": -28.5, "gap_slope_with_log_volume_eV": 1.67, "least_direct_gap_slope_with_log_volume_eV": 1.59, "log_moment_slope_with_log_volume": 0.04, "hydrostatic_bulk_modulus_GPa": 58.6}, "ground_state": {"method": "r²SCAN", "program": "dft", "energy_above_hull_meV_per_atom": 34, "band_gap_eV": 2.06, "magnetic_order": "antiferromagnetic"}, "notes_on_the_results": {"notes": ["With 2% less and more volume (steps of 0.02 in ln V), and the shape and atoms relaxed, in the same magnetic order, the pressure changes by +1.28 and −1.07 GPa, which is a bulk modulus of 58.6 GPa. Each 1% of volume changes a by 0.09%, b by 0.72% and c by 0.14%, and the angles too.", "The r²SCAN gap changes by −33 meV when squeezed and by +34 meV when stretched, so dE/d ln V is 1.67 eV and dE/dP is −28.5 meV per GPa.", "The least direct gap changes by −31 meV when squeezed and by +32 meV when stretched, so its dE/d ln V is 1.59 eV and its dE/dP is −27.2 meV per GPa.", "The integral of the spin density's size, which is 0.18 μB per atom, changes by −0.08% when squeezed and by +0.07% when stretched, so d ln m/d ln V is 0.04.", "The remaining notes are on the crystal's structure and ground state.", "Learned potentials relaxed some other structures of this formula and put them higher, and DFT didn't calculate them, so one may still be lower.", "Without a U, the gap in r²SCAN of a compound with moments on an open d shell can be several times too narrow."]}, "run_times": {"this_property": ["r²SCAN relaxation in a fixed cell, 9 runs (24 atoms, 144 k-points, spin-polarised): from 21 s (1 step) to 55 s (4 steps) on 16 vCPUs (AMD EPYC), summing to 5.6 min.", "r²SCAN single point with band energies, 3 runs (24 atoms, 144 k-points, bands at 62 k-points, spin-polarised): 24 to 37 s each on 16 vCPUs (AMD EPYC), summing to 93 s.", "Together these used 1.9 vCPU-hours."]}}